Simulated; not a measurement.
{"formula": "C12H12CuN10O2", "space_group": "P2_1/c", "property": "refractive index and optical absorption", "method": {"name": "r²SCAN+rVV10 by independent particles, moved to HSE06's gap, without excitons, local fields, phonons or spin–orbit coupling", "program": "dft", "known_error": "We have no test on magnets, and in our tests on 54 other crystals with direct gaps over 1.2 eV, it missed the refractive index measured below the gap by 3% on average."}, "notes": ["The onsets share the error of HSE06's gap. In our tests on nine magnetic oxides of copper, HSE06's gap was always wider than the measured one, by 1.4 eV on average.", "The remaining notes are on the crystal's structure and ground state.", "r²SCAN binds monovalent Cu in oxides too weakly against divalent Cu and the metal, by about 0.1 eV for each Cu atom in our test against measurement. So it makes Cu₂O unstable against CuO and Cu, though the real one is stable.", "Without a U, the gap in r²SCAN+rVV10 of a compound with moments on an open d shell can be several times too narrow.", "r²SCAN+rVV10 can choose the wrong magnetic order, or give one to a crystal that really has none."], "caution": "Some of these results are doubtful; see the notes after them.", "structure": {"cell": {"a": 7.846, "b": 12.56, "c": 7.289, "beta": 99.82}, "sites": [["Cu", "2a", 0, 0, 0], ["C", "4e", 0.0579, 0.2173, 0.9573], ["C", "4e", 0.2043, 0.1695, 0.8916], ["C", "4e", 0.3179, 0.0081, 0.8188], ["C", "4e", 0.3368, 0.2259, 0.8318], ["C", "4e", 0.4524, 0.0588, 0.7527], ["C", "4e", 0.4633, 0.1691, 0.7616], ["O", "4e", 0.1735, 0.0177, 0.3044], ["N", "4e", 0.0147, 0.1812, 0.4701], ["N", "4e", 0.0621, 0.6539, 0.4897], ["N", "4e", 0.1365, 0.6836, 0.9679], ["N", "4e", 0.1829, 0.7179, 0.4432], ["N", "4e", 0.197, 0.0621, 0.8882], ["H", "4e", 0.113, 0.0676, 0.3752], ["H", "4e", 0.1735, 0.5512, 0.8676], ["H", "4e", 0.3058, 0.5779, 0.3183], ["H", "4e", 0.337, 0.1879, 0.3382], ["H", "4e", 0.4314, 0.7106, 0.7869], ["H", "4e", 0.4504, 0.5122, 0.8002]], "relaxed_in": "r²SCAN+rVV10", "starting_structure": "a measured one from the Crystallography Open Database"}, "values": {"refractive_index_at_long_wavelengths": 1.73, "electronic_permittivity": 3.01, "refractive_index_at_589_nm": 1.76, "refractive_index_at_589_nm_by_polarisation": {"at 33° from c": 1.47, "along b": 1.86, "at 23° from a": 1.92}, "birefringence_at_long_wavelengths": 0.418, "birefringence_at_589_nm": 0.449, "abbe_number": 36, "onset_of_direct_absorption_at_1_per_μm_eV": 5.04, "onset_above_band_gap_eV": 0.95, "onset_of_direct_absorption_at_10_per_μm_eV": 5.97, "direct_absorption_at_589_nm_per_μm": 0, "efficiency_of_an_ideal_solar_cell_0.5_μm_thick_by_direct_absorption_percent": 0.0}, "ground_state": {"method": "r²SCAN+rVV10", "program": "dft", "energy_above_hull_meV_per_atom": 246, "magnetic_order": "ferromagnetic", "kind_of_order_is_decided_in_this_method": false}, "notes_on_the_results": {"notes": ["Every transition is moved up by 2.43 eV, which makes the least direct gap 4.09 eV, as in HSE06. That is also its band gap.", "The transition across r²SCAN+rVV10's least direct gap, at Γ, is forbidden or nearly so: its Kane energy 2|p|²/m is under 0.01 eV. The first transition at that point whose mean Kane energy is 1 eV or more lies 1.96 eV higher.", "Direct absorption that is under 1 per μm, but can still matter in a thick piece, begins at the least direct gap of 4.09 eV.", "Some polarisation reaches 1 per μm at 4.13 eV, and each has done so by 5.00 eV. But they don't all reach it at once until 5.93 eV.", "Up to 11 eV, the mean ε₂, smoothed by 0.1 eV, has peaks of 4.3 at 6.3 eV, 4.3 at 7.0 eV, 2.9 at 7.8 eV and 2.5 at 8.5 eV.", "The shift exceeds the gap that it corrects, so the strength of the absorption near the edge is uncertain. Where that absorption is strong, the index is uncertain too, even at long wavelengths. In a magnet one shift for all transitions is crude, and those within an ion's own shell, which colour many such crystals, are missing. Local fields, which are strong in a molecule or a molecular ion, would lower the index most along its bonds, and can halve the birefringence, though they hardly changed a carbonate's.", "The remaining notes are on the crystal's structure and ground state.", "The magnetic order is undecided, since the lowest states are too close to rank with confidence. The spins lie 7.3 Å or more apart and hardly couple, so they would be paramagnetic at all but the lowest temperatures."]}, "run_times": {"this_property": ["HSE06 single point with band energies (74 atoms, 12 k-points, bands at 6 k-points, spin-polarised): 88 s on 32 vCPUs (Intel Xeon).", "r²SCAN+rVV10 single point with independent-particle optics (74 atoms, 72 k-points, 316 bands, k·p interpolation between the k-points, spin-polarised): 6.7 min on 16 vCPUs (Intel Xeon).", "r²SCAN+rVV10 single point with independent-particle optics (74 atoms, 72 k-points, 1 k-point for the optics, 95 empty bands, spin-polarised): 3.5 min on 16 vCPUs (Intel Xeon).", "Together these used 3.5 vCPU-hours."]}}